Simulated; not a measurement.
{"formula": "V2O3", "space_group": "R-3c", "property": "relaxed structure and ground state", "method": {"name": "r²SCAN+D4", "program": "dft", "in_general": "The crystal is relaxed with density functional theory in a plane-wave PAW code, using r²SCAN+D4, with spin. That is r²SCAN, a meta-GGA functional, with the D4 correction for dispersion forces. DFT starts from a learned potential's guess (PET-MAD or PET-OMat) where that lies near the starting structure, and from the starting structure too where the guess goes far. A few collinear magnetic orders are tried wherever a moment survives, and the relaxation keeps the starting symmetry unless such an order lowers it. All this is at 0 K, for perfectly ordered crystals, without zero-point energy, spin–orbit coupling or a Hubbard U. D4 adds an attraction between pairs of atoms, whose strength goes by their elements, their numbers of neighbours and their estimated charges, and a term for triples. For many elements the pairs' strength can change abruptly with the number of neighbours, which put steps of up to 40 meV per atom in the energies of their measured crystals as we scaled the cells. Such steps turned up with Be, Na, Mg, K, Ca, Cr, Mn, Fe, Co, Ni, Rb, Sr, Tc, Ru, Pd, In, Sn, Cs, Ba, Eu, Re, Os, Tl and Pb, though seldom with some of them. Smaller ones, of up to about 7 meV per atom, also turned up with some of the other elements, most often Mo and W.", "caveats": ["In our tests, without D4, r²SCAN made most magnetic metals' net moments too large, a few by over half. A weak moment can be several times too large, and even a large one may not be real.", "The ground state's runs didn't search the filling of the open d or f shell, so a state of lower energy, perhaps with a gap, may have been missed."]}, "notes": ["In our tests, without D4, r²SCAN made most magnetic metals' net moments too large, a few by over half. A weak moment can be several times too large, and even a large one may not be real."], "caution": "Some of these results are doubtful; see the notes after them.", "values": {"volume_Å3_per_atom": 9.83, "density_g_per_cm3": 5.06, "formation_energy_eV_per_atom": -2.702, "band_gap_eV": 0.0, "magnetic_order": "antiferromagnetic", "net_spin_moment_μB_per_formula_unit": 0.0, "largest_atomic_spin_moment_μB": 1.36}, "structure": {"cell": {"a": 4.943, "c": 13.933}, "sites": [["V", "12c", 0, 0, 0.1541], ["O", "18e", 0.3129, 0, 0.25]], "relaxed_in": "r²SCAN+D4", "starting_structure": "a measured one from the Crystallography Open Database", "before_relaxation": {"space_group": "R-3c", "cell": {"a": 4.942, "c": 14.016}, "sites": [["V", "12c", 0, 0, 0.1533], ["O", "18e", 0.3198, 0, 0.25]]}}, "measured": ["Measured at an unlisted temperature: a = 4.942 Å and c = 14.016 Å (Rozier et al., Zeitschrift für anorganische und allgemeine Chemie 628, 1236, 2002; COD 1532124). The relaxed volume is 0.6% smaller. In the measured cell, the relaxed fractional coordinates put every atom within 0.04 Å of its measured place."], "notes_on_the_results": {"notes": ["Relaxed V₂O₃: space group R-3c, 10 atoms in the primitive cell, 9.83 Å³ per atom, 5.06 g/cm³", "Neighbours: V has 6 O (3 at 1.97 and 3 at 2.04 Å) [VO₆ octahedron, angles 82 to 97°]. O has 4 V (2 at 1.97 and 2 at 2.04 Å). The shortest V–V distance is 2.67 Å.", "Formation energy: −2.702 eV per atom, from bcc V (space group Im-3m) and O₂ molecules.", "Magnetism: undecided, since the states that were compared may fill their orbitals differently. The results here are for the one that ends lowest, which is antiferromagnetic, with no net moment. Spins are parallel out to 2.67 Å, and opposed in 2/3 of the V–V pairs at 2.88 Å and in 2/3 at 3.47 Å. The spins form alternating (110) layers, 2.5 Å apart. The moments within atomic spheres, whose radii are about 0.4 of each atom's shortest bond and so grow with it, are V ±1.36 μB.", "This is the lowest state found from 13 collinear starts. On the structure relaxed from parallel spins, rougher runs with fewer k-points give the states these energies in meV per V, by the share of V–V pairs that are opposed: none at 2.73 Å, 1/3 at 2.89 Å and 1/3 at 3.69 Å, −9.4; this order (none at 2.73 Å, 2/3 at 2.89 Å and 2/3 at 3.69 Å), −1.5; parallel, 0; all at 2.73 Å, 1/3 at 2.89 Å and 2/3 at 3.69 Å, +0.2. With each relaxed and with the full k-points, this state lies 25 meV per V below parallel spins. The order that is lowest in the list ends 8.4 meV per V above this one. The list leaves out further states, from +0.7 up.", "This order drops a symmetry axis through the V ions, whose partly filled d level can then take a filling of its orbitals that parallel spins may have missed. So its difference from parallel spins may not be a coupling of the spins and isn't counted as one, and the order is in doubt.", "This order strains the crystal by up to 1.5% and shifts atoms by up to 0.04 Å, which is averaged out in the structure above. Before that averaging, V has 6 O at 1.94 to 2.07 Å.", "Band gap (r²SCAN+D4): none, so it is a metal. The density of states at the Fermi level, averaged over about 0.1 eV, is 0.47 per eV per atom."], "on_the_method": {"caveats": ["This order drops a symmetry axis through the V ions, whose partly filled d level can then take a filling of its orbitals that parallel spins may have missed. So its difference from parallel spins may not be a coupling of the spins and isn't counted as one, and the order is in doubt."]}}, "run_times": {"this_calculation": ["r²SCAN+D4 single point, 8 runs: from 5 s (10 atoms, 6×6×6 k-mesh, light settings) to 2.0 min (10 atoms, 6×6×6 k-mesh, spin-polarised, light settings) on 4 vCPUs, summing to 4.4 min.", "r²SCAN+D4 single point, 12 runs (spin-polarised): from 6 s (20 atoms, 108 k-points, light settings) to 81 s (20 atoms, 450 k-points) on 16 vCPUs, summing to 7.2 min.", "r²SCAN+D4 relaxation, 6 runs (spin-polarised): from 47 s (10 atoms, 432 k-points, 6 steps) to 4.7 min (20 atoms, 200 k-points, 9 steps) on 16 vCPUs, summing to 14 min.", "r²SCAN+D4 single point with band energies (20 atoms, 512 k-points, bands at 324 k-points, spin-polarised): 2.3 min on 16 vCPUs (AMD EPYC).", "Together these used 6.5 vCPU-hours."]}}